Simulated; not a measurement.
{"formula": "PtAl2Br4Cl4", "space_group": "C2/m", "property": "band gap", "method": {"name": "HSE06, without phonons or spin–orbit coupling, but for the values that name the coupling", "program": "dft", "known_error": ""}, "notes": ["If this gap lies between the filled and the empty d levels of Pt, excitations within that shell can absorb light far below it.", "The change that spin–orbit coupling makes to the gap is from HSE06 made self-consistent with it.", "Coordinates of k are in the reciprocal axes of the conventional cell."], "structure": {"cell": {"a": 12.171, "b": 7.357, "c": 7.081, "beta": 94.17}, "sites": [["Pt", "2a", 0, 0, 0], ["Al", "4i", 0.214, 0, 0.3329], ["Br", "8j", 0.1201, 0.2328, 0.151], ["Cl", "4i", 0.1655, 0, 0.6125], ["Cl", "4i", 0.384, 0, 0.3086]], "relaxed_in": "r²SCAN+rVV10", "starting_structure": "a calculated one from the Open Quantum Materials Database"}, "values": {"band_gap_eV": 3.3, "gap_type": "direct", "valence_top_at": "zone-boundary point k = (0.5, 0.5, 0)", "conduction_bottom_at": "zone-boundary point k = (0.5, 0.5, 0)", "least_direct_gap_eV": 3.3, "band_gap_with_spin_orbit_eV": 3.13, "gap_type_with_spin_orbit": "indirect, but nearly direct", "least_direct_gap_with_spin_orbit_eV": 3.16}, "ground_state": {"method": "r²SCAN+rVV10", "program": "dft", "energy_above_hull_meV_per_atom": 61, "band_gap_eV": 2.14, "band_gap_with_spin_orbit_eV": 1.93, "magnetic_order": "none"}, "notes_on_the_results": {"notes": ["The valence bands are as high at the zone-boundary point k = (1, 0, 0), to within 0.01 eV."]}, "run_times": {"this_property": ["HSE06 single point with band energies, 2 runs (11 atoms): 15 s (18 k-points, bands at 2 k-points) and 16 s (36 k-points, bands at 5 k-points) on 16 vCPUs (Intel Xeon).", "HSE06+SOC single point with band energies (11 atoms, 18 k-points, bands at 2 k-points): 73 s on 16 vCPUs (Intel Xeon).", "Together these used 28 vCPU-minutes."]}}